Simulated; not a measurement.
{"formula": "BaFe3(PO4)3", "space_group": "Imma", "property": "a calculation that gave no result", "of": {"calculation": "a slab", "settings": {"faces": 3, "most_electrons": 3000, "hybrid_electrons": 1200, "states": true, "thickness": 12, "hybrid": true}, "face": "(1 0 1)"}, "method": {"name": "a slab, for the crystal as relaxed in r²SCAN+U (U = 2.5 eV on Fe)", "program": "dft"}, "notes": ["The remaining notes are on the crystal's structure and ground state.", "In our tests on oxides, the gap in r²SCAN with a U missed measured ones by 0.5 eV on average, and was about as often too wide as too narrow.", "r²SCAN+U can choose the wrong magnetic order, or give one to a crystal that really has none."], "caution": "The crystal's structure or ground state is in some doubt; see the notes after the results.", "structure": {"cell": {"a": 10.582, "b": 13.516, "c": 6.641}, "sites": [["Ba", "4e", 0, 0.25, 0.3913], ["Fe", "4a", 0, 0, 0], ["Fe", "8g", 0.25, 0.6319, 0.25], ["P", "4e", 0, 0.25, 0.8964], ["P", "8g", 0.25, 0.0716, 0.25], ["O", "8h", 0, 0.1563, 0.0269], ["O", "8i", 0.1174, 0.25, 0.7578], ["O", "16j", 0.1378, 0.0014, 0.7942], ["O", "16j", 0.2164, 0.1339, 0.4336]], "relaxed_in": "r²SCAN+U (U = 2.5 eV on Fe)", "starting_structure": "a calculated one from the Materials Project"}, "ground_state": {"method": "r²SCAN+U", "program": "dft", "energy_above_hull_meV_per_atom": 0, "magnetic_order": "ferrimagnetic", "kind_of_order_is_decided_in_this_method": false}, "notes_on_the_results": {"notes": ["The slab of (1 0 1) gave no values. A run needed more time or memory than it was given.", "The remaining notes are on the crystal's structure and ground state.", "The magnetic order is undecided, since the lowest states are too close to rank with confidence.", "The gap depends on the order: in r²SCAN+U and on the same k-points, another state, with opposed spins and no net moment, has a gap that is 0.17 eV wider."]}, "run_times": {"this_calculation": ["The learned potential PET-OMat, first guess at the structure, which DFT may not use (38 atoms): 10 s on 4 vCPUs (Intel Xeon).", "The learned potential PET-OMat, screening and relaxations of candidate slabs, 4 runs: from 2.8 min (at most 96 atoms, 1 face) to 8.0 min (at most 200 atoms, 8 faces) on 16 vCPUs, summing to 20 min.", "r²SCAN+U relaxation in a fixed cell, 6 runs (spin-polarised): from 3.0 min (38 atoms, 75 k-points, 6 steps) to 17 min (114 atoms, 12 k-points, cell with vacuum, 7 steps) on 16 vCPUs (AMD EPYC), summing to 50 min.", "r²SCAN+U single point, 8 runs (spin-polarised): from 34 s (38 atoms, 75 k-points) to 34 min (114 atoms, 20 k-points, cell with vacuum) on 16 vCPUs (AMD EPYC), summing to 59 min.", "r²SCAN+U single point (114 atoms, 54 k-points, spin-polarised, cell with vacuum): 52 min on 32 vCPUs (AMD EPYC).", "r²SCAN+U single point with band energies, 3 runs (spin-polarised): from 15 s (38 atoms, 24 k-points, bands at 1 k-point) to 8.7 min (114 atoms, 15 k-points, bands at 17 k-points, cell with vacuum) on 16 vCPUs (AMD EPYC), summing to 9.2 min.", "HSE06 single point with band energies (38 atoms, 24 k-points, bands at 1 k-point, spin-polarised): 97 s on 32 vCPUs (AMD EPYC).", "HSE06 single point, with its SCF unconverged, 2 runs (76 atoms, 6 k-points, spin-polarised, cell with vacuum): 22 to 32 min each on 32 vCPUs (AMD EPYC).", "r²SCAN+U single point, with its SCF unconverged, 2 runs (114 atoms, 16 k-points, spin-polarised, cell with vacuum): 66 to 89 min each on 32 vCPUs (AMD EPYC).", "r²SCAN+U single point, out of memory (114 atoms, 16 k-points, spin-polarised, cell with vacuum): 23 s on 32 vCPUs (AMD EPYC).", "Together these used 176 vCPU-hours."]}}